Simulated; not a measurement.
{"formula": "K2Mg(SO4)2·2H2O", "space_group": "P-1", "property": "relaxed structure and formation energy", "method": {"name": "r²SCAN", "program": "dft", "known_error": "On oxides and halides in our tests, it missed measured formation enthalpies by 0.07 eV per atom and volumes by 1% on average. Its competing phases and elements may have used any of our builds. Put on one zero, their energies agreed within 0.13 meV per atom in nine of ten, but about one magnetic run in fifty ended in another state."}, "notes": ["A learned potential took the relaxation's first steps, and DFT finished it. No distortion of lower symmetry was looked for, except any that an order of spins or orbitals brings, so the crystal may be unstable against one.", "The hull is built from a list of measured and predicted phases of these elements, in the same method. Most of those were relaxed by a learned potential and then loosely by DFT, which in a few left the potential's cell as it was.", "The formation energy leaves out zero-point energy, which matters with so much hydrogen.", "A label such as H1 counts that element's sites, in the structure's order.", "The formation energy is relative to bcc K, hcp Mg, H₂ molecules, orthorhombic S₈ and O₂ molecules.", "Our list of phases has no other structure of this formula, so none was compared.", "The gap in r²SCAN is typically 20 to 30% too narrow, by our tests."], "structure": {"cell": {"a": 5.414, "b": 6.414, "c": 7.433, "alpha": 112.66, "beta": 93.9, "gamma": 110.63}, "sites": [["K", "2i", 0.3475, 0.7143, 0.2508], ["Mg", "1a", 0, 0, 0], ["H", "2i", 0.0823, 0.1503, 0.7051], ["H", "2i", 0.0841, 0.142, 0.3897], ["S", "2i", 0.3293, 0.6604, 0.7683], ["O", "2i", 0.0335, 0.9872, 0.2693], ["O", "2i", 0.1316, 0.7112, 0.8912], ["O", "2i", 0.2211, 0.3868, 0.6464], ["O", "2i", 0.3665, 0.787, 0.6401], ["O", "2i", 0.4096, 0.2624, 0.0921]], "relaxed_in": "r²SCAN", "before_relaxation": {"source": "a calculated one from the Open Quantum Materials Database", "space_group": "P-1", "cell": {"a": 5.406, "b": 6.253, "c": 7.283, "alpha": 111.82, "beta": 95.01, "gamma": 110.03}, "sites": [["K", "2i", 0.3462, 0.7114, 0.2486], ["Mg", "1a", 0, 0, 0], ["H", "2i", 0.0823, 0.1533, 0.7005], ["H", "2i", 0.1005, 0.1457, 0.3931], ["S", "2i", 0.33, 0.6622, 0.7641], ["O", "2i", 0.0404, 0.9838, 0.2702], ["O", "2i", 0.1284, 0.705, 0.8866], ["O", "2i", 0.229, 0.3835, 0.6381], ["O", "2i", 0.3633, 0.7956, 0.6351], ["O", "2i", 0.4076, 0.2592, 0.0903]]}}, "values": {"formation_energy_eV_per_atom": -1.767, "energy_above_hull_meV_per_atom": 6, "cohesive_energy_eV_per_atom": 4.24, "band_gap_eV": 6.14, "gap_is_direct": false, "least_direct_gap_eV": 6.18, "density_g_per_cm3": 2.53, "volume_Å3_per_atom": 11.4, "magnetic_order": "none", "dimensions_of_bonding": 3, "is_polar": false, "nearest_neighbours_Å": {"H–O": 0.98, "S–O": 1.45, "Mg–O": 2.03, "K–O": 2.74}, "neighbours": {"K": "9 O at 2.74 to 3.13 Å [1 more O at 3.47 Å]", "Mg": "6 O (2 at 2.03, 2 at 2.11 and 2 at 2.12 Å) [MgO₆ octahedron]", "H1": "1 O at 0.98 Å, facing 1 O at 1.68 Å (O–H···O 168°)", "H2": "1 O at 0.98 Å, facing 1 O at 1.83 Å (O–H···O 163°)", "S": "4 O (1 at 1.45, 2 at 1.49 and 1 at 1.50 Å)", "O1": "2 H at 0.98 Å (109° apart), 1 Mg at 2.03 Å and 1 K at 2.81 Å", "O2 and O5": "1 S at 1.49 to 1.50 Å, 1 Mg at 2.11 to 2.12 Å and 2 K at 2.78 to 2.98 Å", "O3": "1 S at 1.49 Å and 2 K at 2.77 and 3.13 Å", "O4": "1 S at 1.45 Å and 2 K at 2.74 and 2.76 Å"}, "shortest_distances_of_other_pairs_Å": {"K–S": 3.4, "K–K": 3.78, "K–Mg": 3.86}, "lowest_mixture_of_other_formulas": [{"formula": "K2Mg(SO4)2·4H2O", "space_group": "P2_1/c", "share_of_atoms": 0.658, "formation_energy_eV_per_atom": -1.601, "structure_is_from": "the Materials Project"}, {"formula": "K2Mg2(SO4)3", "space_group": "P2_13", "share_of_atoms": 0.25, "formation_energy_eV_per_atom": -2.123, "structure_is_from": "the Materials Project"}, {"formula": "K2SO4", "space_group": "Pnma", "share_of_atoms": 0.092, "formation_energy_eV_per_atom": -2.047, "structure_is_from": "the Materials Project"}], "energy_above_that_mixture_meV_per_atom": 6}, "notes_on_the_results": {"notes": ["Through its 6 O, Mg shares corners with 4 S. Through its 4 O, S shares corners with 2 Mg. That count leaves out K.", "No moments survive from a start with parallel spins.", "The band gap is indirect, from a point near k = (0.01, 0.21, −0.36) to Γ. The least direct gap lies at Γ. Here k is in the reciprocal axes of the conventional cell."]}, "run_times": {"relaxation_and_ground_state": ["The learned potential PET-MAD, first guess at the structure, which DFT may not use (19 atoms): 14 s on 4 vCPUs (AMD EPYC).", "r²SCAN single point, 2 runs (19 atoms): 8 s (60 k-points, spin-polarised) and 17 s (210 k-points) on 16 vCPUs (Intel Xeon).", "r²SCAN relaxation (19 atoms, 60 k-points, 6 steps): 11 s on 16 vCPUs (Intel Xeon).", "r²SCAN single point with band energies, 2 runs (19 atoms, 60 k-points): 6 s (bands at 185 k-points) and 9 s (bands at 22 k-points) on 16 vCPUs.", "Together these used 15 vCPU-minutes."]}}